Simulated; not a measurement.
{"formula": "K6TcF12", "space_group": "P-1", "property": "magnetic ordering temperature, exchange couplings and magnons", "method": {"name": "r²SCAN fit to collinear orders' energies, with a classical Monte Carlo", "program": "The DFT code and UppASD 6.0.2", "known_error": "On insulators in our tests, it came within a quarter of the measured ordering temperature for 8 of 17, and was mostly too high."}, "notes": ["These values belong to the calculated collinear order, which may well not be the real one, and another order would have others.", "The couplings are from the energies of collinear orders, with the relaxed crystal held. 14 runs were made, in cells of up to 38 atoms. The k-meshes have 30 to 36 points.", "The Curie–Weiss temperature is much rougher than an ordering temperature, and can have the wrong sign where couplings compete.", "With the same couplings, quantum spins S would have mean-field and Curie–Weiss temperatures (S + 1)/S times as large as these classical ones.", "The remaining notes are on the crystal's structure and ground state.", "r²SCAN can choose the wrong magnetic order, or give one to a crystal that really has none."], "caution": "Some of these results are doubtful; see the notes after them.", "values": {"curie_temperature_K": null}, "structure": {"cell": {"a": 6.972, "b": 7.152, "c": 7.603, "alpha": 69.72, "beta": 88.01, "gamma": 87.18}, "sites": [["K", "2i", 0.0934, 0.3646, 0.375], ["K", "2i", 0.3835, 0.7065, 0.8004], ["K", "2i", 0.4644, 0.7513, 0.3096], ["Tc", "1a", 0, 0, 0], ["F", "2i", 0.0019, 0.7944, 0.9018], ["F", "2i", 0.042, 0.8176, 0.24], ["F", "2i", 0.2589, 0.5257, 0.5878], ["F", "2i", 0.273, 0.014, 0.9581], ["F", "2i", 0.3373, 0.5376, 0.1436], ["F", "2i", 0.3658, 0.0465, 0.4735]], "relaxed_in": "r²SCAN", "starting_structure": "a calculated one from the Alexandria database"}, "ground_state": {"method": "r²SCAN", "program": "dft", "energy_above_hull_meV_per_atom": 77, "magnetic_order": "ferromagnetic", "kind_of_order_is_decided_in_this_method": false}, "notes_on_the_results": {"notes": ["The fit is too poor for any of the figures below to be given as a value. Such a misfit comes from couplings of more than two spins, from orbitals that are filled differently in different orders, or from longer couplings than could be fitted.", "They are fitted to E = −Σ J e·e over pairs of unit vectors, so a positive J favours parallel spins. There are 4 couplings, out to 8.4 Å, which take in those of longer bonds. Of the couplings, 3 are too small to tell from none, and taken as none. The fit misses the energies by 330 meV per spin, where those energies span 830 meV per spin. The spins are Tc 3.0 μB, by the orders' net moments.", "The chief couplings in meV, each with the first atom's number of such neighbours: Tc–Tc +165.9 (2 at 7.15 Å).", "All of one atom's couplings add up to: Tc +332 meV.", "In the model this order is stable against every small turn, so no spiral, canting or other order lies lower.", "In a classical Monte Carlo (UppASD) it orders at 39 K, against 1280 K in mean field. Its couplings of over a twentieth of the strongest join the spins only into chains. The Monte Carlo's figure then rests on what little holds the order together, and on the shape of the sample that was simulated, so it isn't given as a value. Whether and where the real crystal orders would also depend on quantum fluctuations and on the anisotropy, which is left out. The Curie–Weiss temperature is +1280 K for these classical spins.", "Magnons, by UppASD's linear spin-wave theory without anisotropy: their band is 442 meV wide, and some spins twist almost freely, at least in one direction, so no stiffness is given for the long waves.", "The remaining notes are on the crystal's structure and ground state.", "The crystal's relaxation began in space group R-3 with 19 atoms in the primitive cell, and didn't keep that symmetry.", "The magnetic order is undecided, since the lowest states are too close to rank with confidence.", "Without a U, the gap in r²SCAN of a compound with moments on an open d shell can be several times too narrow."]}, "run_times": {"this_property": ["r²SCAN single point, 14 runs (38 atoms, spin-polarised): from 23 s (30 k-points) to 67 s (32 k-points) on 16 vCPUs (Intel Xeon), summing to 10 min.", "UppASD, classical Heisenberg Monte Carlo temperature scan with the model's ground state and spin waves (1 spin and 1 coupling per cell, supercells of some thousands of spins): 30 s on 16 vCPUs (AMD EPYC).", "Together these used 2.8 vCPU-hours."]}}